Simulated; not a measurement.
{"formula": "AgBiCuO4", "space_group": "Imma", "property": "magnetocrystalline anisotropy and orbital moments", "method": {"name": "r²SCAN with spin–orbit coupling, by second variation with a local stand-in for r²SCAN's exchange–correlation kernel in the spins' response", "program": "dft", "known_error": "On 20 ferromagnetic metals in our tests, given their measured structures and orders, it had the measured easy direction for 15 and the anisotropy constant within a factor of two for 10, but another order can reverse its sign."}, "notes": ["These values belong to the calculated collinear order, which may well not be the real one, and another order would have others.", "The finest k-mesh has 1,960 points, with 112 empty bands and a smearing of 0.1 eV.", "An element's sites are numbered as they come in the structure.", "The remaining notes are on the crystal's structure and ground state.", "r²SCAN+U can choose the wrong magnetic order, or give one to a crystal that really has none."], "caution": "The crystal's structure or ground state is in some doubt; see the notes after the results.", "structure": {"cell": {"a": 5.777, "b": 6.542, "c": 10.123}, "sites": [["Ag", "4e", 0, 0.25, 0.6824], ["Bi", "4a", 0, 0, 0], ["Cu", "4c", 0.25, 0.25, 0.25], ["O", "8h", 0, 0.051, 0.2095], ["O", "8i", 0.2395, 0.25, 0.9887]], "relaxed_in": "r²SCAN+U (U = 3 eV on Cu)", "starting_structure": "a calculated one from the Alexandria database"}, "values": {"anisotropy_constant_MJ_per_m3": null}, "ground_state": {"method": "r²SCAN+U", "program": "dft", "energy_above_hull_meV_per_atom": 61, "magnetic_order": "ferromagnetic", "kind_of_order_is_decided_in_this_method": false}, "notes_on_the_results": {"notes": ["None of the figures below is given as a value, since it is an oxide or a halide that comes out as a metal, which is often false and then spoils the anisotropy.", "Spin–orbit coupling is added to the collinear state by second variation. In r²SCAN the spin moments within atomic spheres are Cu 0.63, O1 0.17 μB. This calculation leaves out the U, so its moments and gap differ from the ground state's. The net spin moment gives μ₀M = 0.12 T.", "The easiest direction comes out as b. Spins along a cost 0.133 meV per magnetic atom more, and along c, the hardest, 0.505. The barrier between the first two is K = 0.223 MJ/m³, to within about 0.023 from the k-points and their smearing.", "Orbital moments within atomic spheres, in second variation, with the spins along b and then along a, and positive where parallel to the atom's spin: Ag 0.000 and 0.004; Cu 0.027 and 0.032 μB.", "The remaining notes are on the crystal's structure and ground state.", "The magnetic order is undecided, since the lowest states are too close to rank with confidence.", "The crystal comes out as a metal with its U, which suits insulators: a U favours moments, and an order of charges or orbitals that would open a gap can be missed."]}, "run_times": {"this_property": ["r²SCAN single point with force-theorem magnetic anisotropy, 2 runs (14 atoms, 245 k-points, spin-polarised): 45 s and 2.1 min (1,960-point k-mesh for the non-self-consistent bands) on 16 vCPUs (AMD EPYC).", "pymatgen, Ewald sums of magnetic dipoles: 1 s on 4 vCPUs (AMD EPYC).", "Together these used 45 vCPU-minutes."]}}